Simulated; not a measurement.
{"formula": "Tb2Au5F21", "space_group": "P-1", "property": "effective masses", "method": {"name": "r²SCAN without spin–orbit coupling or phonons, as the bare bands' conductivity masses, averaged over each edge's carriers at 300 K", "program": "Our DFT code and BoltzTraP2 26.3.1"}, "notes": ["A carrier's mass is the harmonic mean over directions.", "The distance to the next band is the least at one k-point, among the states within 0.1 eV of the edge.", "A density-of-states mass gives the effective density of states at 300 K, and can lie under the conductivity mass where a band isn't parabolic.", "Spin–orbit coupling on its heavy atoms can change the masses markedly.", "Real 4f levels, which are left out, can lie within the gap, and then take the place of a band edge.", "Values are capped at 50 mₑ. A heavier mass is only rough, and the interpolation's noise can make it far too light.", "Coordinates of k are in the reciprocal axes of the conventional cell.", "The remaining notes are on the crystal's structure and ground state.", "Tb is calculated as trivalent, with its 4f electrons held in the core, so their moment and levels are left out. Its PAW file is pslibrary's, regenerated with an added f projector that was set by agreement with VASP.", "Tb's filled 4f level can really lie above the anions' bands, and narrow the gap greatly.", "The gap in r²SCAN is usually too narrow, unless a real 4f level lies inside it.", "With spin–orbit coupling a gap in r²SCAN is usually too narrow, so it needn't be nearer the real one than the gap without.", "The ground state's values with spin–orbit coupling are our DFT code's without it, plus the changes that VASP finds in r²SCAN, since our DFT code can't add it with our PAW files that hold 4f electrons in the core."], "caution": "Some of these results are doubtful; see the notes after them.", "structure": {"cell": {"a": 7.848, "b": 9.049, "c": 11.883, "alpha": 89.11, "beta": 87.04, "gamma": 87.2}, "sites": [["Tb", "2i", 0.1661, 0.1834, -0.0026], ["Tb", "2i", 0.1782, 0.3117, 0.4942], ["Au", "2i", 0.0576, 0.5077, 0.7876], ["Au", "2i", 0.0606, 0.9813, 0.7007], ["Au", "2i", 0.3152, 0.7209, 0.4052], ["Au", "2i", 0.3363, 0.7759, 0.0938], ["Au", "2i", 0.471, 0.7487, 0.7616], ["F", "1a", 0, 0, 0], ["F", "1g", 0, 0.5, 0.5], ["F", "2i", 0.0073, 0.1409, 0.4201], ["F", "2i", 0.0727, 0.398, 0.0891], ["F", "2i", 0.0836, 0.1207, 0.1889], ["F", "2i", 0.0937, 0.3848, 0.3103], ["F", "2i", 0.0736, 0.7239, 0.3753], ["F", "2i", 0.0995, 0.7322, 0.0735], ["F", "2i", 0.1455, 0.1086, 0.8115], ["F", "2i", 0.2006, 0.4153, 0.6686], ["F", "2i", 0.2052, 0.0835, 0.592], ["F", "2i", 0.2033, 0.3983, 0.8892], ["F", "2i", 0.2854, 0.7154, 0.8674], ["F", "2i", 0.3153, 0.7396, 0.6444], ["F", "2i", 0.3256, 0.9661, 0.0138], ["F", "2i", 0.3357, 0.5089, 0.4432], ["F", "2i", 0.3039, 0.9231, 0.3602], ["F", "2i", 0.3556, 0.5938, 0.1761], ["F", "2i", 0.3477, 0.2116, 0.3511], ["F", "2i", 0.3788, 0.2425, 0.1121], ["F", "2i", 0.4281, 0.1859, 0.884], ["F", "2i", 0.4458, 0.2682, 0.565]], "relaxed_in": "r²SCAN", "starting_structure": "a measured one from the Crystallography Open Database"}, "values": {"electron_mass_mₑ": "over 50", "electron_masses_by_direction_mₑ": {"at 18° from [111]": "over 50", "at 20° from [11−1]": "over 50", "at 6° from [1−10]": "over 50"}, "electron_density_of_states_mass_mₑ": 16, "effective_density_of_conduction_states_at_300_K_per_cm3": 1.6e+21, "conduction_bottom_at": "Γ", "distance_to_the_next_conduction_band_eV": 0.13, "hole_mass_mₑ": 33, "hole_masses_by_direction_mₑ": {"at 14° from [01−1]": 24, "at 13° from a": 35, "at 14° from [011]": "over 50"}, "hole_density_of_states_mass_mₑ": 19, "effective_density_of_valence_states_at_300_K_per_cm3": 2.1e+21, "valence_top_at": "near k = (0.18, −0.37, 0.03)", "distance_to_the_next_valence_band_eV": 0.0}, "ground_state": {"method": "r²SCAN", "program": "our DFT code", "energy_above_hull_meV_per_atom": 0, "magnetic_order_without_4f_moments": "none"}, "notes_on_the_results": {"notes": ["Electrons, whose edge lies at Γ: 110 mₑ at 18° from [111], 180 at 20° from [11−1] and 700 at 6° from [1−10], with a harmonic mean of 190. Their density-of-states mass, with all bands and valleys, is 15.7 mₑ. At the edge's own wavevector, the next band lies 0.14 eV higher. Among the states within 0.1 eV of the edge, that vertical distance falls to about 0.13 eV.", "The valence band comes within 0.02 eV of its top at Γ too.", "Holes, whose edge lies at a point near k = (0.18, −0.37, 0.03): 23.8 mₑ at 14° from [01−1], 34.9 at 13° from a and 51 at 14° from [011], with a harmonic mean of 33.3. Their band comes within 0.02 eV of that edge at Γ, where the gap counts as direct. Their density-of-states mass, with all bands and valleys, is 19.2 mₑ. At the edge's own wavevector, the next band lies 0.03 eV lower. Among the states within 0.1 eV of the edge, that vertical distance falls to zero.", "The interpolation failed our checks on a uniform k-mesh of 72 points, so these masses are from one of 180, with any finer points near the band edges.", "The remaining notes are on the crystal's structure and ground state.", "The ground state's band edges weren't searched for again with spin–orbit coupling, so its gap with that may be too wide."], "on_the_method": {"known_error": "We have no test on bands as narrow as its electrons' and holes', whose masses depend strongly on the functional, and whose real carriers often hop as small polarons."}}, "run_times": {"this_property": ["Our DFT code, r²SCAN single point with band energies, 16 runs (56 atoms, 12 k-points): from 12 s (bands at 1 k-point) to 3.3 min (bands at 160 k-points) on 16 vCPUs, summing to 29 min.", "BoltzTraP2, band interpolation and Boltzmann transport, 2 runs (56 atoms, 24 bands): 6 s (145 irreducible k-points) and 13 s (861 irreducible k-points) on 4 vCPUs (AMD EPYC).", "Together these used 7.7 vCPU-hours."]}}